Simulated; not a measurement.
{"formula": "CuHg2AlS4", "space_group": "I-4", "property": "surface energy and band edges", "of": {"face": "(1 1 0)", "termination": "half a plane of CuHg, with S at 0.19 Å beneath it as cut"}, "method": {"name": "r²SCAN on a slab, with HSE06 for the band edges that are marked so", "program": "dft", "known_error": "In our tests on ten faces, ionisation energies were on average 0.4 eV off in HSE06 and 0.8 in r²SCAN, and up to 1.1 and 1.7 too low (MgO), and seven faces' affinities 0.3 and 0.4 eV off on average, and up to 0.9 and 1.2; the surface energy is untested."}, "notes": ["The band edges are the crystal's own, and leave out the face's states in the gap.", "The cut leaves half of one plane on each side, and a face that ends in a whole plane can have very different values.", "The cut breaks 9.2 Hg–S (2.57 to 2.58 Å) and 4.6 Cu–S (2.30 Å) bonds per nm², for the two new faces together.", "The slab is bare and stoichiometric. A learned potential (PET-OMat) chose its cut and starting positions, from which r²SCAN relaxed it, with its middle held. A reconstruction may have been missed.", "The values leave out spin–orbit coupling.", "The remaining notes are on the crystal's structure and ground state.", "r²SCAN puts Cu's and Ag's filled d levels too high, so such a compound's gap is typically 0.6 to 1.1 eV too narrow, and can close."], "caution": "Some of these results are doubtful; see the notes after them.", "values": {"surface_energy_J_per_m2": 0.54, "ionisation_energy_eV": 6.21, "electron_affinity_eV": 5.71, "ionisation_energy_hse06_eV": 6.85, "electron_affinity_hse06_eV": 5.51, "gap_at_face_eV": 0.26, "filled_surface_states_above_valence_top_eV": 0.23, "tensile_surface_stress_averaged_over_directions_N_per_m": 0.1, "outer_atoms_move_out_from_slab_middle_A": {"Cu": -0.8, "Hg": -0.77}}, "structure": {"cell": {"a": 5.648, "c": 10.938}, "sites": [["Cu", "2a", 0, 0, 0], ["Hg", "2b", 0, 0, 0.5], ["Hg", "2c", 0, 0.5, 0.25], ["Al", "2d", 0, 0.5, 0.75], ["S", "8g", 0.2057, 0.2531, 0.8745]], "relaxed_in": "r²SCAN", "starting_structure": "a calculated one from the Alexandria database", "slab": {"atoms": 80, "thickness_A": 20.0, "surface_cell": {"a": 7.99, "b": 10.94, "gamma": 90.0}}}, "ground_state": {"method": "r²SCAN", "program": "dft", "energy_above_hull_meV_per_atom": 16, "magnetic_order": "none"}, "notes_on_the_results": {"notes": ["Relaxing moves Hg atoms by up to 1.1 Å, so the values are of a face that has rearranged, and may no longer end as it was cut.", "Another cut of this face, which the learned potential puts about as low or lower, wasn't calculated to the end or failed a check."]}, "run_times": {"this_property": ["The learned potential PET-OMat, first guess at the structure, which DFT may not use (8 atoms): 17 s on 4 vCPUs (Intel Xeon).", "The learned potential PET-OMat, screening and relaxations of candidate slabs, 4 runs (at most 128 atoms): from 51 s (1 face) to 7.6 min (14 faces) on 16 vCPUs, summing to 11 min.", "r²SCAN single point, 18 runs: from 16 s (16 atoms, 99 k-points) to 6.4 min (96 atoms, 30 k-points, cell with vacuum) on 16 vCPUs, summing to 36 min.", "r²SCAN single point, 7 runs: from 22 s (8 atoms, 225 k-points) to 3.4 min (16 atoms, 650 k-points) on 4 vCPUs, summing to 9.5 min.", "r²SCAN relaxation in a fixed cell, 4 runs (cell with vacuum): from 67 s (48 atoms, 8 k-points, 6 steps) to 2.5 min (48 atoms, 9 k-points, 7 steps) on 16 vCPUs, summing to 7.5 min.", "r²SCAN single point with band energies (80 atoms, 12 k-points, bands at 14 k-points, cell with vacuum): 3.4 min on 16 vCPUs (AMD EPYC).", "r²SCAN single point with band energies (8 atoms, 5×5×5 k-mesh, bands at 1 k-point): 11 s on 4 vCPUs (AMD EPYC).", "HSE06 single point with band energies (8 atoms, 5×5×5 k-mesh, bands at 1 k-point): 32 s on 16 vCPUs (AMD EPYC).", "HSE06 single point (48 atoms, 6 k-points, cell with vacuum): 37 min on 16 vCPUs (AMD EPYC).", "Together these used 26 vCPU-hours.", "These runs were for 6 cuts of its faces together."]}}